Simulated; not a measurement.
{"material": "amorphous SiO₂/largely crystalline HfO₂ with an oxide layer of 75% Al and 25% Ag", "family": "dipole layers between amorphous silica and largely crystalline hafnia", "design": {"dopant": "Al", "codopant": "Ag", "share": 25}, "added_cations_1e14_per_cm2": {"Ag": 1.81, "Al": 5.44}, "method": "Learned potentials made this structure. NEP89 quenched the two films, and PET-MAD relaxed them, and then, with every mass set to 25 u, melted the middle of the stack at 5000 K, held it at 3200 K for 4.5 ps, cooled it to 1400 K in 9 ps and then to 100 K, and relaxed it. r²SCAN at 500 eV (PAW, Γ point, dipole correction) then relaxed it for up to 12 steps, towards 0.12 eV/Å. Atoms tagged 0 stayed where the potentials put them, and those tagged 2 moved as one body. The undoped stacks' and crystalline oxides' values were calculated beforehand in the DFT code, with the same PAW files. A threshold shift is the vacuum step of a blank, which is the same stack with a layer of HfO₂, less this stack's.", "check_against_measurements": "This method missed its check: for six elements, differences between mean shifts were 0.32 V off, where 0.25 was allowed and predicting no change gives 0.44. That supports a large change's direction, and not its size. The other quantities are unchecked. No measured shift was compared for Ag. Measured with Al alone, in other stacks: +40 mV for each 10¹⁴/cm² (Suarez-Segovia et al., IEEE Electron Device Letters), and +0.12 V for 0.56 nm of its oxide (Zheng et al., IEEE Transactions on Electron Devices, 2022).", "limits": "There is no silicon channel, gate metal or fixed charge, and the layer was put at the interface by hand. The potentials have no explicit long-range electrostatics. PET-MAD's energies favour large dipoles more than r²SCAN's do, so it probably exaggerates differences between layers. The slab's free faces can set its gap. The melt's height is fixed by an assumed volume for each oxide, which the added thickness mostly repeats.", "note": "This is one small glass. Its step scatters from glass to glass by 0.6 to 1.2 V, depending on the layer, so only the mean of many is a prediction. A state's shares are as the DFT code divides it among the atoms, and another division would give other shares.", "zero_of_the_shifts": "The blank only adds HfO₂ to HfO₂, which should shift nothing, yet its vacuum step lies 0.26 ± 0.05 V from that of the stack with no layer, for an unknown cause. So the zero of these shifts is unsure by about that much, and those from the blank were mostly more negative than the measured ones.", "threshold_shift_of_all_cells_V": {"mean": -0.353, "standard_error": 0.078, "cells": 125, "mean_from_the_stack_with_no_layer": -0.095}, "r2SCAN": {"vacuum_step_hafnia_less_silica_eV": -1.49, "slab_gap_eV": 3.338, "highest_filled_state_shares": {"O": 0.51, "Si": 0.0, "Hf": 0.01, "Al": 0.02, "Ag": 0.45}, "lowest_empty_state_shares": {"O": 0.54, "Si": 0.03, "Hf": 0.25, "Al": 0.05, "Ag": 0.14}, "threshold_shift_V": 0.514, "largest_force_left_eV_per_angstrom": 0.103, "dopants": {"Ag": {"effective_coordination_number": 4.13, "oxygen_bond_angstrom": 2.409, "share_of_its_oxygens_on_Si": 0.44, "share_of_its_oxygens_on_Hf": 0.56}, "Al": {"effective_coordination_number": 3.8, "oxygen_bond_angstrom": 1.782, "share_of_its_oxygens_on_Si": 0.44, "share_of_its_oxygens_on_Hf": 0.39}}, "Si_O_Si_bridges": 44, "oxygens_on_one_Si": 9, "O_O_bonds": 0}, "structure_from_the_learned_potentials": {"cell_angstrom": [10.5, 10.5, 29.0], "elements": "O O O O O O Si O Si Si Si O O O O O Si Si Si O O O O O O Si Si Si O O O Si O O O O Si O O O O Si O O O O Si Si O O Si Si O O Si O O O O O Si Si Si Si O O O Si O O O Si O O Hf O O Hf O Hf O O O Hf O Hf O O O O Hf O Hf Hf Hf Hf O O O O O O Hf O O O Hf O Hf O O O O Hf O O Hf Hf O O O Hf O O Hf O Hf O O O Hf Hf O O O Hf Hf O O O O Hf O O Al O Al O O Al O Ag O O O Al Al O O O Al Ag", "tags": "101110011011010001010010011000100001011110010000100011110011111001010101211122122221221112212111211211222111121122221212211221122111221221112221111111111111111111", "positions_angstrom": [[7.808, 2.615, 10.047], [5.072, 6.774, 6.738], [5.601, 5.886, 10.155], [7.849, 4.407, 11.787], [3.189, 8.206, 11.292], [7.881, 7.636, 6.401], [1.552, 8.604, 6.744], [4.606, 7.17, 13.337], [4.135, 5.203, 10.029], [4.148, 9.952, 6.576], [8.445, 0.15, 12.118], [3.078, 5.758, 11.097], [2.979, 3.093, 6.646], [3.698, 1.976, 12.686], [3.766, 5.393, 8.468], [9.77, 1.144, 8.833], [4.413, 2.364, 6.877], [4.02, 5.258, 16.885], [8.202, 1.289, 9.237], [4.214, 3.665, 10.556], [1.189, 4.68, 8.227], [5.832, 3.13, 6.569], [2.017, 0.191, 12.295], [2.469, 7.542, 7.608], [9.342, 5.638, 5.68], [2.025, 7.017, 11.426], [3.568, 0.492, 12.07], [9.357, 4.074, 6.127], [6.7, 7.83, 8.593], [0.802, 9.751, 7.607], [1.027, 6.697, 10.144], [0.252, 5.694, 9.088], [4.373, 0.968, 6.029], [9.897, 6.681, 8.088], [2.63, 5.498, 6.145], [7.978, 6.792, 10.66], [3.447, 0.871, 9.03], [8.229, 1.714, 12.554], [0.771, 9.761, 10.084], [6.014, 2.62, 12.06], [9.899, 5.959, 12.264], [7.42, 2.819, 6.849], [1.883, 1.278, 8.847], [8.909, 4.38, 14.274], [0.444, 3.66, 6.039], [4.423, 2.023, 8.465], [1.805, 4.212, 6.771], [0.62, 0.262, 8.846], [8.02, 9.602, 13.342], [3.784, 10.035, 8.169], [9.432, 7.019, 6.548], [6.34, 7.835, 7.015], [5.481, 10.483, 15.743], [9.683, 4.84, 9.936], [6.521, 7.225, 10.108], [4.468, 4.403, 13.167], [8.34, 2.939, 5.441], [7.462, 1.465, 7.782], [5.844, 8.26, 11.168], [3.926, 0.557, 10.517], [4.537, 3.221, 12.081], [8.868, 5.523, 11.156], [4.568, 8.31, 12.189], [3.541, 6.37, 7.193], [8.438, 3.956, 7.525], [7.981, 0.119, 10.479], [2.795, 9.296, 5.871], [7.522, 2.841, 11.619], [5.598, 9.187, 6.451], [10.04, 0.066, 12.198], [0.24, 7.899, 6.004], [0.831, 9.839, 11.668], [7.614, 3.273, 21.541], [7.133, 2.258, 15.631], [10.002, 5.0, 18.195], [8.88, 4.992, 19.888], [7.613, 10.274, 21.542], [3.775, 1.519, 22.038], [7.912, 10.432, 17.864], [1.11, 6.768, 23.133], [7.657, 1.521, 23.498], [10.142, 6.77, 21.74], [10.141, 3.27, 21.741], [7.292, 3.479, 19.506], [2.404, 5.019, 23.509], [1.11, 3.268, 23.134], [8.59, 8.474, 19.826], [3.366, 6.496, 17.7], [6.182, 1.803, 19.377], [7.657, 5.02, 23.496], [6.364, 3.267, 23.128], [2.252, 9.158, 14.831], [9.027, 5.019, 22.026], [9.85, 1.319, 18.226], [8.848, 3.306, 15.86], [2.222, 10.423, 19.277], [10.464, 1.518, 23.554], [8.758, 1.327, 19.945], [8.842, 9.128, 15.942], [5.218, 1.518, 23.559], [0.429, 3.802, 16.688], [3.199, 5.114, 15.428], [1.11, 10.267, 23.134], [10.463, 5.02, 23.555], [2.364, 6.772, 21.552], [1.116, 4.273, 14.118], [2.293, 6.591, 19.345], [3.456, 1.476, 19.923], [2.661, 3.297, 19.343], [10.14, 10.268, 21.743], [2.746, 2.016, 15.475], [0.157, 6.973, 18.193], [4.888, 10.268, 21.746], [6.364, 6.767, 23.127], [2.405, 1.522, 23.51], [5.217, 8.517, 23.559], [3.413, 0.102, 15.668], [9.027, 1.519, 22.026], [0.233, 9.934, 18.48], [2.362, 3.273, 21.551], [7.615, 6.772, 21.541], [6.881, 7.08, 19.611], [5.578, 5.473, 16.511], [2.405, 8.521, 23.508], [3.776, 8.518, 22.036], [2.792, 8.519, 19.762], [6.932, 0.01, 19.624], [5.217, 5.018, 23.559], [7.656, 8.52, 23.496], [8.751, 3.117, 18.088], [9.355, 8.518, 17.918], [7.469, 0.285, 15.889], [10.463, 8.517, 23.556], [4.888, 3.268, 21.746], [9.449, 1.334, 16.222], [6.364, 10.267, 23.128], [9.028, 8.518, 22.026], [3.558, 3.834, 17.588], [1.146, 1.872, 18.902], [5.878, 8.768, 19.659], [4.889, 6.767, 21.745], [3.775, 5.018, 22.038], [2.362, 10.274, 21.552], [3.54, 5.082, 19.999], [8.669, 8.186, 14.452], [2.059, 6.575, 13.144], [1.283, 7.996, 13.977], [6.283, 5.156, 19.362], [10.253, 7.241, 14.496], [3.543, 5.773, 13.735], [8.484, 5.166, 16.753], [6.663, 5.457, 13.547], [1.194, 4.766, 19.243], [4.492, 9.862, 12.797], [7.395, 7.09, 14.866], [7.152, 6.261, 16.378], [10.296, 5.365, 13.836], [0.879, 8.32, 12.215], [3.048, 10.351, 17.524], [7.577, 7.347, 17.739], [1.858, 3.611, 15.528], [5.002, 2.771, 15.291]]}, "structure_after_r2SCAN": {"cell_angstrom": [10.5, 10.5, 29.0], "elements": "O O O O O O Si O Si Si Si O O O O O Si Si Si O O O O O O Si Si Si O O O Si O O O O Si O O O O Si O O O O Si Si O O Si Si O O Si O O O O O Si Si Si Si O O O Si O O O Si O O Hf O O Hf O Hf O O O Hf O Hf O O O O Hf O Hf Hf Hf Hf O O O O O O Hf O O O Hf O Hf O O O O Hf O O Hf Hf O O O Hf O O Hf O Hf O O O Hf Hf O O O Hf Hf O O O O Hf O O Al O Al O O Al O Ag O O O Al Al O O O Al Ag", "tags": "101110011011010001010010011000100001011110010000100011110011111001010101211122122221221112212111211211222111121122221212211221122111221221112221111111111111111111", "positions_angstrom": [[7.787, 2.638, 10.007], [5.072, 6.774, 6.738], [5.547, 5.92, 10.186], [7.789, 4.493, 11.704], [3.131, 8.266, 11.232], [7.881, 7.636, 6.401], [1.552, 8.604, 6.744], [4.522, 7.198, 13.269], [4.08, 5.234, 10.052], [4.148, 9.952, 6.576], [8.388, 0.26, 12.115], [3.026, 5.817, 11.117], [2.979, 3.093, 6.646], [3.7, 1.987, 12.722], [3.766, 5.393, 8.468], [9.77, 1.144, 8.833], [4.413, 2.364, 6.877], [3.61, 5.581, 16.808], [8.202, 1.289, 9.237], [4.128, 3.699, 10.59], [1.189, 4.68, 8.227], [5.832, 3.13, 6.569], [1.962, 0.295, 12.237], [2.469, 7.542, 7.608], [9.342, 5.638, 5.68], [1.956, 7.092, 11.412], [3.531, 0.528, 12.06], [9.357, 4.074, 6.127], [6.7, 7.83, 8.593], [0.802, 9.751, 7.607], [1.001, 6.734, 10.116], [0.252, 5.694, 9.088], [4.373, 0.968, 6.029], [9.897, 6.681, 8.088], [2.63, 5.498, 6.145], [7.939, 6.851, 10.604], [3.447, 0.871, 9.03], [8.225, 1.839, 12.509], [0.705, 9.784, 10.093], [5.981, 2.704, 12.032], [9.814, 6.114, 12.205], [7.42, 2.819, 6.849], [1.883, 1.278, 8.847], [8.66, 4.628, 14.191], [0.444, 3.66, 6.039], [4.423, 2.023, 8.465], [1.805, 4.212, 6.771], [0.62, 0.262, 8.846], [7.854, 9.788, 13.34], [3.784, 10.035, 8.169], [9.432, 7.019, 6.548], [6.34, 7.835, 7.015], [5.182, 10.689, 15.698], [9.68, 4.854, 9.939], [6.467, 7.256, 10.102], [4.368, 4.443, 13.195], [8.34, 2.939, 5.441], [7.462, 1.465, 7.782], [5.792, 8.314, 11.135], [3.928, 0.589, 10.519], [4.491, 3.263, 12.114], [8.829, 5.593, 11.1], [4.5, 8.352, 12.139], [3.541, 6.37, 7.193], [8.438, 3.956, 7.525], [7.955, 0.158, 10.485], [2.795, 9.296, 5.871], [7.48, 2.927, 11.562], [5.598, 9.187, 6.451], [9.972, 0.09, 12.257], [0.24, 7.899, 6.004], [0.767, 9.917, 11.667], [7.039, 3.63, 21.435], [6.809, 2.48, 15.475], [9.553, 5.315, 18.103], [8.369, 5.36, 19.765], [7.039, 10.631, 21.435], [3.2, 1.876, 21.932], [7.532, 10.701, 17.746], [0.535, 7.125, 23.027], [7.083, 1.878, 23.392], [9.567, 7.127, 21.633], [9.566, 3.627, 21.635], [6.829, 3.798, 19.374], [1.83, 5.376, 23.403], [0.536, 3.625, 23.028], [8.098, 8.825, 19.746], [2.837, 6.795, 17.556], [5.734, 2.12, 19.162], [7.082, 5.377, 23.39], [5.79, 3.624, 23.022], [2.038, 9.323, 14.79], [8.453, 5.376, 21.92], [9.415, 1.612, 18.168], [8.499, 3.568, 15.772], [1.78, 10.747, 19.188], [9.889, 1.876, 23.448], [8.248, 1.666, 19.847], [8.597, 9.366, 15.894], [4.643, 1.875, 23.453], [0.047, 4.142, 16.574], [2.889, 5.305, 15.33], [0.536, 10.624, 23.028], [9.888, 5.377, 23.449], [1.789, 7.129, 21.446], [0.86, 4.377, 14.001], [1.783, 6.943, 19.217], [2.978, 1.825, 19.833], [2.189, 3.638, 19.247], [9.565, 10.625, 21.636], [2.422, 2.23, 15.468], [-0.246, 7.289, 18.152], [4.314, 10.625, 21.64], [5.789, 7.124, 23.021], [1.83, 1.879, 23.404], [4.642, 8.874, 23.453], [3.111, 0.316, 15.634], [8.453, 1.876, 21.92], [-0.179, 10.241, 18.461], [1.788, 3.63, 21.444], [7.04, 7.129, 21.435], [6.424, 7.391, 19.47], [5.156, 5.888, 16.456], [1.83, 8.878, 23.402], [3.202, 8.875, 21.93], [2.368, 8.846, 19.704], [6.473, 0.323, 19.468], [4.642, 5.375, 23.453], [7.082, 8.877, 23.389], [8.37, 3.422, 18.009], [8.957, 8.834, 17.874], [7.165, 0.509, 15.743], [9.888, 8.874, 23.45], [4.314, 3.625, 21.64], [9.105, 1.6, 16.164], [5.79, 10.624, 23.022], [8.453, 8.875, 21.919], [3.17, 4.158, 17.531], [0.709, 2.196, 18.774], [5.427, 9.084, 19.461], [4.314, 7.124, 21.638], [3.2, 5.375, 21.931], [1.788, 10.632, 21.446], [3.024, 5.448, 19.891], [8.484, 8.381, 14.432], [1.951, 6.674, 13.121], [1.143, 8.092, 13.954], [5.803, 5.462, 19.222], [10.064, 7.413, 14.446], [3.424, 5.839, 13.66], [8.024, 5.399, 16.643], [6.561, 5.638, 13.399], [0.704, 5.068, 19.164], [4.424, 9.88, 12.778], [7.152, 7.34, 14.77], [6.765, 6.565, 16.272], [10.101, 5.533, 13.788], [0.828, 8.397, 12.181], [2.679, 10.607, 17.474], [7.223, 7.628, 17.638], [1.53, 3.821, 15.472], [4.645, 2.953, 15.482]]}, "run_times": ["melt and quench of 2 cells with the learned potential PET-MAD, 64 runs (162 atoms): 2,179 to 6,500 s each on 4 vCPUs (AMD EPYC, Intel Xeon).", "r²SCAN relaxation, 127 runs (162 atoms): 92 to 948 s each on 16 vCPUs (AMD EPYC, Intel Xeon).", "HSE06 single point, 4 runs (162 atoms): 328 to 1,134 s each on 16 vCPUs (AMD EPYC, Intel Xeon)."]}